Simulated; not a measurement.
{"formula": "ZnO", "space_group": "P6_3mc", "property": "point defect", "of": {"defect": "In on Zn's site", "site": ["Zn", "2b", "1/3", "2/3", 0.1665]}, "method": {"name": "HSE06 supercell at one k-point, with the atoms held where r²SCAN left them after a search in PBEsol, and corrected for its size", "program": "VASP 6.6.1, with our DFT code for the band gap and the permittivities, and pydefect 0.10.1 for the correction"}, "notes": ["Only the nearest neighbours are listed, so longer bonds may be left out.", "The remaining notes are on the crystal's structure and ground state.", "A crystal with this formula and space group has been made, but this one began from another, predicted structure, and needn't have the same arrangement of atoms.", "The gap of an oxide of Zn, Cd, In or tetravalent Sn in r²SCAN is often half the real one."], "caution": "Some of these results are doubtful; see the notes after them.", "values": {"host_band_gap_eV": 2.44, "stable_charges": [1, 0], "transition_levels": [{"charges": "+1/0", "above_valence_band_eV": 2.41, "below_conduction_band_eV": 0.03, "kind": "shallow donor"}]}, "measured": ["Measured on ZnO (wurtzite, P63mc): defect level below the conduction band 63.2 meV (for In, donor, Zn site, liquid-helium temperature)."], "structure": {"cell": {"a": 3.224, "c": 15.732}, "sites": [["Zn", "2a", 0, 0, 0], ["Zn", "2b", "1/3", "2/3", 0.1665], ["Zn", "2b", "1/3", "2/3", 0.8333], ["O", "2a", 0, 0, 0.1252], ["O", "2b", "1/3", "2/3", 0.292], ["O", "2b", "1/3", "2/3", 0.9588]], "relaxed_in": "r²SCAN", "starting_structure": "a calculated one from the Open Quantum Materials Database"}, "ground_state": {"method": "r²SCAN", "program": "our DFT code", "energy_above_hull_meV_per_atom": 6, "magnetic_order": "none"}, "notes_on_the_results": {"notes": ["Charges from +1 to −1 were calculated, in a supercell of 108 atoms whose images lie 9.7 Å apart. There, at one mean-value k-point, away from Γ, VASP relaxed eleven defect structures with PBEsol, and then, with r²SCAN, the best at each charge that the defect held. A relaxation stops, often at its first step in the second functional, once it is predicted to gain under 4 meV more in the first or 8 meV in the second, and that gain is counted. One that runs out of steps may have up to 50 meV left. The size correction (after Kumagai and Oba) uses a static permittivity of 9.1 to 9.4 by axis. Of three sites it is on the one that is lowest at a charge of +1, by 0.05 and 0.05 eV in PBEsol. Its other charges were started only there, and on another site its levels may differ.", "VASP then ran HSE06 on two of the defect's structures and on the perfect cell, with the atoms held. Those are the states that were stable in r²SCAN or might become so, and the hybrid hasn't tested any other charge. The valence-band top is the perfect cell's highest level, moved by r²SCAN's step from its k-point to the true top, and the gap of 2.4 eV is HSE06's by our DFT code.", "As the Fermi level rises through the gap, the defect's charge goes from +1 to 0. (+1/0) is shallow: no deeper state of its electron was found, and a hydrogen-like model with a calculated band mass of 0.2 free-electron masses binds it by roughly 0.032 eV. No negative state was found to be stable in the gap.", "Counting from the valence-band top, the study from r²SCAN's energies, in the same gap, has (+1/0) shallow, about 0.032 eV from the conduction-band bottom by a hydrogen-like model.", "At a charge of +1, it has 4 O at 2.06 Å, where Zn had 4 O at 1.97 Å.", "At a charge of −1 the extra electrons spread widely from each of the search's usual starting structures that settled in PBEsol, whose conduction band lies too low. So three distorted starting structures were relaxed again at a k-point where that band lies 0.88 eV higher. None gave a settled structure with those electrons localised in the gap. A DX centre isn't ruled out.", "A shallow level's depth isn't the hybrid's own, since the model takes its mass and permittivity from the study in r²SCAN. HSE06 often makes so wide a gap too narrow, by a few tenths of an eV or, in the widest, by over 2 eV, so levels may lie further from one edge or both than is given, and one just inside the true gap may be missed.", "The remaining notes are on the crystal's structure and ground state.", "The crystal lies 6 meV per atom above another structure of this formula, a measured one (COD 2300450) in space group P6_3mc too but with its atoms arranged differently."], "on_the_method": {"known_error": "Twenty donors' levels were 0.13 eV from measured ones on average, but the eight deeper than 0.1 eV were 0.3 off and the worst 1.2."}}, "run_times": {"this_property": ["Our DFT code, r²SCAN single point (12 atoms, 98 k-points): 8 s on 4 vCPUs (AMD EPYC).", "Our DFT code, HSE06 single point (12 atoms, 162 k-points): 40 s on 16 vCPUs (AMD EPYC).", "Our DFT code, r²SCAN single point with band energies (12 atoms, 162 k-points, bands at 4 k-points): 9 s on 4 vCPUs (AMD EPYC).", "Our DFT code, r²SCAN DFPT Γ-point phonons, permittivity and Born charges with their ground state (12 atoms, 200 k-points, 675-point k-mesh for the density and further k-points of its own for the field's response): 90 s on 16 vCPUs (AMD EPYC).", "pydefect, finite-size charge corrections, 12 runs: 3 to 4 s each on 4 vCPUs (AMD EPYC), summing to 38 s.", "Its runs, timed or not, include those on the perfect crystal, and the semilocal search for the defect's structures."]}}